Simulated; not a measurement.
{"formula": "MoSe2", "space_group": "P6_3/mmc", "property": "the electronic and static permittivities, Born charges and optical vibrations at Γ", "method": {"name": "the dielectric response, starting from the crystal as relaxed in LDA", "program": "our DFT code", "run_in": "LDA", "as_run": ["Our DFT code calculated the response to a field and the vibrations at Γ by perturbation theory in LDA, for the relaxed crystal. The k-mesh may be coarse for the vibrations. It wasn't refined further, since a small error in their forces would change the static permittivity by under 4%."], "by_quantity": ["birefringence: LDA, of the electrons alone, at long wavelengths; in size", "refractive index: LDA, of the electrons alone, at long wavelengths"], "in_general": "Perturbation theory gives the electronic permittivity and, except in most magnets, the Born charges. Where it can't take the ground state's functional, another stands in. Harmonic vibrations give the ions' part. Against measurements, r²SCAN's electronic permittivity was typically 5% off (HSE06's 2%), at worst 31% high or 66% low, and the top frequency 3%. Across 120 crystals, r²SCAN's static permittivity was typically 4% off below 20, and 21% above. Our DFT code gives the electrons' response and force constants. A repeat uses VASP. Our own scripts take slopes where runs give only forces or Berry phases, impose symmetry and sum rules, find the modes, and apply Gonze and Lee's formulas."}, "notes": ["Our DFT code calculated the response to a field and the vibrations at Γ by perturbation theory in LDA, for the relaxed crystal. The k-mesh may be coarse for the vibrations. It wasn't refined further, since a small error in their forces would change the static permittivity by under 4%."], "structure": {"cell": {"a": 3.248, "c": 12.741}, "sites": [["Mo", "2c", "1/3", "2/3", 0.25], ["Se", "4f", "1/3", "2/3", 0.6199]], "relaxed_in": "LDA", "starting_structure": "a calculated one from the Materials Project"}, "values": {"electronic_permittivity": 14.11, "static_permittivity": 14.6, "refractive_index": 3.756, "birefringence": 1.125, "lowest_optical_vibration_at_Γ_in_cm⁻¹": 29, "highest_vibration_at_Γ_without_the_longitudinal_shift_in_cm⁻¹": 357, "highest_vibration_at_Γ_with_the_longitudinal_shift_in_cm⁻¹": 357}, "notes_on_the_results": {"notes": ["Electronic permittivity ε∞, with the ions held: 16.76 in the plane of a and b and 8.81 along c, with a mean of 14.11. Well below the gap and above the vibrations, the mean gives a refractive index of 3.756, and the birefringence is 1.125, with the lower index for a field along c.", "Born charges in e, as means over directions: Mo −1.64 (principal values −1.88, −1.88 and −1.16), Se +0.82 (principal values +0.58, +0.94 and +0.94).", "Static permittivity, with the ions free and the cell held: 17.4 in the plane of a and b and 8.96 along c, with a mean of 14.6. Of the 0.45 that the ions add to the mean, 0.40 comes from the vibration at 290 cm⁻¹ (kinetic energy 62% Mo and 38% Se) and 0.05 from that at 353 cm⁻¹ (62% Mo and 38% Se). The polar vibrations' mean frequency, weighted by what each adds and taken over inverse squares, is 295 cm⁻¹.", "Optical vibrations at Γ, without the longitudinal shift, in cm⁻¹: 29 (×2), 45, 169 (×2), 171 (×2), 243, 246, 289 (×2), 290* (×2), 353*, 357. Those marked * are infrared-active. The lowest one's kinetic energy is 62% Se and 38% Mo, and the highest one's 62% Mo and 38% Se. With the field that a long polar wave brings, the polar vibrations reach 356 cm⁻¹ at most, so the highest frequency is still the 357 of one that isn't polar."]}, "run_times": {"this_calculation": ["Our DFT code, LDA DFPT Γ-point phonons, permittivity and Born charges with their ground state (6 atoms, 243 k-points, 400-point k-mesh for the field's response in a reduced basis): 2.2 min on 4 vCPUs (Intel Xeon)."]}}